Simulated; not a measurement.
{"material": "CaIr2B2", "space_group": "Fddd (70)", "method": "Plane-wave PAW DFT in our DFT code, on a perfect, fully ordered crystal, which may really be disordered, or stable only at another pressure or temperature. The main method, r²SCAN, relaxed it at 0 K within its space group, and searched its primitive cell for a lower electronic or magnetic state. Its Fermi surface is in r²SCAN, PBEsol, LAK (the meta-GGA of Lebeda, Aschebrock and Kümmel), HSE06 and r²SCAN with spin–orbit coupling, all from that structure and any moments, with no further search. Spin–orbit coupling is left out unless it's named. The interpolated bands were cut into sheets at a row of energies, for a thermal mean at 295 K, and Chambers's formula was summed over the electrons' semiclassical orbits on them, without magnetic breakdown. Except in any section on phonons, the scattering isn't calculated. Every state is assumed to have either the same mean free path λ or the same relaxation time, whose size then cancels from the weak-field Hall coefficient.", "definitions": "The Hall tensor R is that of E = (R B) × J, and is negative for electrons. Its mean is a third of its trace. The Hall density is 1/|eR|, from that mean, and counts the carriers only for a single round pocket. ρλ is the resistivity times an equal path, and its mean is that of the mean conductivity. The Hall mobility is the size of the mean R over the mean resistivity, so in an anisotropic metal it mixes directions. It's left out where the anisotropy is extreme, or puts it above the mobility for every choice of axes. The ballistic conductance is per area of the named plane. x lies along a, y in the plane of a and b, and z at right angles to both.", "tests": "Our tests, as shares of a Hall tensor's largest component (or of 0.5e-10 m³/C, if that is more), for assumed scattering: in the main method, finer meshes and sheets moved about 4,000 metals' tensors at 0 K by a median 0.3%, about one in 100 by over 10%, and the worst by 56%. Our own sum over the triangles stands in for the orbits where the usual sheets failed, where ρλ differs over tenfold between directions, or where the tensors at 0 and 295 K lie very far apart. In PBEsol, VASP with BoltzTraP2 repeated 131 cells of up to 8 atoms within a median 2.5% for equal paths and 5% for equal times, though a tenth were over about 20% off, and the worst 73%. The finer settings moved the mean transverse magnetoresistance at 100 T nm by a median 0.3% of itself and up to 20%, where it's over 0.001%. HSE06's k-mesh is twice as coarse as the others', and neither it nor the phonons' meshes were tested.", "lab_check": "Our Hall coefficients missed their lab check, which was fixed beforehand for equal paths. In 15 nonmagnetic compounds at room temperature, two of them silicides and none an aluminide, the main method's differed from the measured ones by a median 59%, with one sign wrong, and 5 of 14 elements' signs were wrong too. For equal times the compounds' differed by 57%, with no sign wrong. With the phonons' own scattering they differed by 39%, with no sign wrong, in the 14 that gave a value. Most of the measurements are of films or were read off figures, and three doubtful ones were left out. Other studies of three of our worst misses, which we looked for only afterwards, differ from those used by up to tenfold and lie nearer to ours, so these figures may overstate our errors up to twofold.", "series": ["Crystals in Fddd with 4 B, 4 Ir and 2 X in the primitive cell: Hall coefficients"], "doubts": ["Some of these results are doubtful; see the notes after them."], "with_the_phonons'_scattering": "Its phonons weren't calculated, so its stability is unchecked too.", "Hall_coefficient_at_295_K_for_assumed_scattering_1e-10_m3_C": {"r²SCAN": {"equal_mean_free_paths": {"field along a": 17.8, "field along b": 8.05, "field along c": -10.4, "mean": 5.17}, "equal_relaxation_times": {"field along a": 9.87, "field along b": 0.849, "field along c": -14.0, "mean": -1.08}}, "PBEsol": {"equal_mean_free_paths": {"field along a": 17.9, "field along b": 7.45, "field along c": -9.65, "mean": 5.24}, "equal_relaxation_times": {"field along a": 9.8, "field along b": 0.724, "field along c": -13.7, "mean": -1.05}}, "LAK": {"equal_mean_free_paths": {"field along a": 16.9, "field along b": 7.33, "field along c": -10.7, "mean": 4.53}, "equal_relaxation_times": {"field along a": 8.84, "field along b": -0.351, "field along c": -12.8, "mean": -1.44}}, "HSE06": {"equal_mean_free_paths": {"field along a": 16.7, "field along b": 7.27, "field along c": -15.4, "mean": 2.88}, "equal_relaxation_times": {"field along a": 8.42, "field along b": 0.781, "field along c": -16.7, "mean": -2.49}}, "r²SCAN with spin–orbit coupling": {"equal_mean_free_paths": {"field along a": 20.0, "field along b": 10.8, "field along c": -10.5, "mean": 6.75}, "equal_relaxation_times": {"field along a": 13.4, "field along b": 3.12, "field along c": -13.0, "mean": 1.2}}}, "its_mean_for_equal_paths": {"sign": "All 5 methods with a value have it positive, though they share that assumption.", "range_across_methods_1e-10_m3_C": 3.87, "as_percent_of_their_mean_size": 79.0, "equal_times_give_the_opposite_sign_in": ["r²SCAN", "PBEsol", "LAK", "HSE06"]}, "from_that_mean": {"r²SCAN with spin–orbit coupling": {"sign": "as of holes", "Hall_density_1e22_per_cm3": 0.925, "Hall_density_per_atom": 0.135, "Hall_mobility_for_each_nm_of_path_cm2_V_s": 1.61}}, "by_band_in_r²SCAN_for_equal_paths": {"about": "The bands near the Fermi level, upwards in energy, but for those with next to no part. Two that a screw axis sticks together on a face of the zone count as one.", "bands": [{"percent_of_the_conductivity": 52.9, "part_of_the_mean_Hall_coefficient_1e-10_m3_C": 14.7}, {"percent_of_the_conductivity": 35.3, "part_of_the_mean_Hall_coefficient_1e-10_m3_C": -5.29}, {"percent_of_the_conductivity": 11.9, "part_of_the_mean_Hall_coefficient_1e-10_m3_C": -4.25}]}, "magnetoresistance": {"about": "The rise of the resistivity in a field, in % and to no finer than 0.001, for equal paths. It depends only on the field times the path. A mean is over fields and currents along x, y and z. These values have no lab check.", "transverse_mean": {"r²SCAN": {"100 T nm": 1.6, "1000 T nm": 52.0}, "PBEsol": {"100 T nm": 1.7, "1000 T nm": 53.0}, "LAK": {"100 T nm": 1.5, "1000 T nm": 52.0}, "HSE06": {"100 T nm": 1.6, "1000 T nm": 62.0}, "r²SCAN with spin–orbit coupling": {"100 T nm": 1.4, "1000 T nm": 48.0}}, "longitudinal_mean": {"r²SCAN": {"100 T nm": 0.78, "1000 T nm": 14.0}, "PBEsol": {"100 T nm": 0.85, "1000 T nm": 15.0}, "LAK": {"100 T nm": 0.77, "1000 T nm": 14.0}, "HSE06": {"100 T nm": 0.65, "1000 T nm": 14.0}, "r²SCAN with spin–orbit coupling": {"100 T nm": 0.59, "1000 T nm": 12.0}}, "in_r²SCAN_at_100_T_nm": {"field along x": {"current along x": 0.7, "current along y": 0.94, "current along z": 2.6}, "field along y": {"current along x": 0.7, "current along y": 0.51, "current along z": 1.8}, "field along z": {"current along x": 1.9, "current along y": 1.4, "current along z": 1.1}}}, "Fermi_surface": {"r²SCAN": {"rho_lambda_1e-16_ohm_m2": {"along a": 47.6, "along b": 27.4, "along c": 62.1, "mean": 40.8}, "mean_speed_1e5_m_s": 5.2, "ballistic_conductance_1e15_S_m2": {"(001)": 0.128, "(100)": 0.157, "(010)": 0.233, "(110)": 0.184, "(101)": 0.167, "(011)": 0.203, "(111)": 0.182}}, "PBEsol": {"rho_lambda_1e-16_ohm_m2": {"along a": 46.5, "along b": 26.5, "along c": 59.2, "mean": 39.4}, "mean_speed_1e5_m_s": 4.88, "ballistic_conductance_1e15_S_m2": {"(001)": 0.134, "(100)": 0.162, "(010)": 0.241, "(110)": 0.19, "(101)": 0.172, "(011)": 0.21, "(111)": 0.188}}, "LAK": {"rho_lambda_1e-16_ohm_m2": {"along a": 49.6, "along b": 27.6, "along c": 61.2, "mean": 41.2}, "mean_speed_1e5_m_s": 5.39, "ballistic_conductance_1e15_S_m2": {"(001)": 0.131, "(100)": 0.152, "(010)": 0.231, "(110)": 0.181, "(101)": 0.163, "(011)": 0.202, "(111)": 0.179}}, "HSE06": {"rho_lambda_1e-16_ohm_m2": {"along a": 60.8, "along b": 34.4, "along c": 76.5, "mean": 51.2}, "mean_speed_1e5_m_s": 5.92, "ballistic_conductance_1e15_S_m2": {"(001)": 0.106, "(100)": 0.124, "(010)": 0.185, "(110)": 0.148, "(101)": 0.131, "(011)": 0.164, "(111)": 0.145}}, "r²SCAN with spin–orbit coupling": {"rho_lambda_1e-16_ohm_m2": {"along a": 50.7, "along b": 27.1, "along c": 67.7, "mean": 42.0}, "mean_speed_1e5_m_s": 4.77, "ballistic_conductance_1e15_S_m2": {"(001)": 0.114, "(100)": 0.148, "(010)": 0.232, "(110)": 0.179, "(101)": 0.158, "(011)": 0.199, "(111)": 0.176}}}, "at_0_K": {"Hall_coefficient_1e-10_m3_C": {"r²SCAN": {"equal_mean_free_paths": {"field along a": 18.2, "field along b": 8.41, "field along c": -10.5, "mean": 5.37}, "equal_relaxation_times": {"field along a": 10.3, "field along b": 1.19, "field along c": -14.1, "mean": -0.859}}, "LAK": {"equal_mean_free_paths": {"field along a": 17.2, "field along b": 7.68, "field along c": -10.8, "mean": 4.71}, "equal_relaxation_times": {"field along a": 9.18, "field along b": -0.075, "field along c": -12.7, "mean": -1.21}}, "HSE06": {"equal_mean_free_paths": {"field along a": 17.1, "field along b": 8.26, "field along c": -16.6, "mean": 2.93}, "equal_relaxation_times": {"field along a": 8.55, "field along b": 0.949, "field along c": -16.9, "mean": -2.47}}, "r²SCAN with spin–orbit coupling": {"equal_mean_free_paths": {"field along a": 20.4, "field along b": 11.2, "field along c": -10.7, "mean": 6.98}, "equal_relaxation_times": {"field along a": 14.1, "field along b": 3.59, "field along c": -13.2, "mean": 1.5}}}, "largest_change_of_a_component_with_finer_meshes_and_sheets_in_r²SCAN": {"equal_mean_free_paths": {"1e-10_m3_C": 0.029, "percent_of_the_largest_component": 0.2}, "equal_relaxation_times": {"1e-10_m3_C": 0.014, "percent_of_the_largest_component": 0.1}}}, "copper_calculated_likewise": {"Hall_coefficient_at_295_K_1e-10_m3_C": {"with_the_phonons'_scattering": {"r²SCAN": -0.399, "PBEsol": -0.389, "RPBE": -0.477}, "equal_mean_free_paths": {"r²SCAN": -0.357, "PBEsol": -0.358, "LAK": -0.35, "HSE06": -0.375}, "equal_relaxation_times": {"r²SCAN": -0.452, "PBEsol": -0.453, "LAK": -0.444, "HSE06": -0.472}}, "transverse_magnetoresistance_at_100_T_nm_percent": {"r²SCAN": 0.027, "PBEsol": 0.027, "LAK": 0.027, "HSE06": 0.028}}, "structure_in_r²SCAN": {"conventional_cell": {"lengths_A": [5.9544, 9.2421, 10.6466], "angles_deg": [90.0, 90.0, 90.0]}, "primitive_vectors_A": [[0.0, 4.621, 5.3233], [2.9772, 0.0, 5.3233], [2.9772, 4.621, 0.0]], "fractional_sites": [["Ca", 0.75, 0.75, 0.75], ["Ca", 0.5, 0.5, 0.5], ["Ir", 0.1196, 0.1196, 0.3804], ["Ir", 0.3804, 0.3804, 0.1196], ["Ir", 0.1304, 0.1304, 0.8696], ["Ir", 0.8696, 0.8696, 0.1304], ["B", 0.0722, 0.4278, 0.0722], ["B", 0.4278, 0.0722, 0.4278], ["B", 0.1778, 0.8222, 0.1778], ["B", 0.8222, 0.1778, 0.8222]]}, "notes_on_the_results": {"doubts": ["The mean Hall coefficient's sign depends on the scattering: r²SCAN's for equal paths is the opposite of that for equal times, and so may be wrong.", "In r²SCAN its bands' parts of the mean Hall coefficient for equal paths nearly cancel, so unequal scattering could change even its sign.", "In r²SCAN its ρλ differs 2.3-fold between directions, so a polycrystal's Hall coefficient can lie far from this mean."]}, "run_times": ["r²SCAN relaxation of the crystal, with a search for lower electronic states, in our DFT code (10 atoms): 218 s on 32 vCPUs (AMD EPYC).", "r²SCAN Fermi sheets at 295 K, with their orbits in a magnetic field, in our DFT code (10 atoms): 265 s on 16 vCPUs (Intel Xeon).", "r²SCAN Fermi sheets at 0 K, with their orbits in a magnetic field, in our DFT code, 2 runs (10 atoms): 48 to 91 s each on 16 vCPUs (AMD EPYC, Intel Xeon).", "PBEsol Fermi sheets at 295 K, with their orbits in a magnetic field, in our DFT code (10 atoms): 153 s on 16 vCPUs (Intel Xeon).", "LAK Fermi sheets at 295 K, with their orbits in a magnetic field, in our DFT code (10 atoms): 155 s on 16 vCPUs (Intel Xeon).", "LAK Fermi sheets at 0 K, with their orbits in a magnetic field, in our DFT code (10 atoms): 30 s on 16 vCPUs (AMD EPYC).", "HSE06 Fermi sheets at 295 K, with their orbits in a magnetic field, in our DFT code (10 atoms): 129 s on 16 vCPUs (AMD EPYC).", "HSE06 Fermi sheets at 0 K, with their orbits in a magnetic field, in our DFT code (10 atoms): 155 s on 16 vCPUs (Intel Xeon).", "r²SCAN with spin–orbit coupling Fermi sheets at 295 K, with their orbits in a magnetic field, in our DFT code (10 atoms): 448 s on 16 vCPUs (Intel Xeon).", "r²SCAN with spin–orbit coupling Fermi sheets at 0 K, with their orbits in a magnetic field, in our DFT code (10 atoms): 195 s on 16 vCPUs (Intel Xeon)."]}